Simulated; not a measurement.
{"formula": "Y3Ni2In3", "space_group": "P-62m", "property": "surface energy and work function", "of": {"face": "(1 0 -1 0)", "terminations": ["In, with Ni at 0.61 Å beneath it as cut", "YIn, with In at 1.54 Å beneath it as cut"]}, "method": {"name": "r²SCAN on a slab", "program": "dft", "known_error": "In our r²SCAN tests, work functions were 0.2 eV too low on average and up to 0.7 (37 faces of 16 crystals), and five elements' mean surface energies within 21% of measurement; compounds' are untested."}, "notes": ["The slab has no spin, so any moment that Ni would take up at the face is left out.", "The surface stress is rough: in our test on one face of a metal, it went from 0.8 to 1.9 N/m with the mesh and the thickness.", "The cut breaks 14.7 Y–In (3.28 Å), 7.3 In–In (3.08 Å), 7.3 Y–Ni (2.89 Å) and 3.7 Ni–In (2.91 Å) bonds per nm², for the two new faces together.", "The slab's two sides differ, so its energy and stress are their means, and any pair of numbers is in the order of the terminations.", "The slab is bare and stoichiometric. A learned potential (PET-OMat) chose its cut and starting positions, from which r²SCAN relaxed it, with its middle held. A reconstruction may have been missed, and no other thickness was tried."], "values": {"mean_surface_energy_J_per_m2": 1.22, "work_function_eV": [4.27, 3.7], "mean_tensile_surface_stress_averaged_over_directions_N_per_m": 1.1, "outer_atoms_move_out_from_slab_middle_A": [{"In": 0.06}, {"Y": -0.2, "In": 0.11}]}, "structure": {"cell": {"a": 7.466, "c": 3.646}, "sites": [["Y", "3f", 0.4199, 0, 0], ["Ni", "2d", "1/3", "2/3", 0.5], ["In", "3g", 0.7617, 0, 0.5]], "relaxed_in": "r²SCAN", "starting_structure": "a calculated one from the Alexandria database", "slab": {"atoms": 16, "thickness_A": 12.9, "surface_cell": {"a": 3.65, "b": 7.47, "gamma": 90.0}}}, "ground_state": {"method": "r²SCAN", "program": "dft", "energy_above_hull_meV_per_atom": 48, "magnetic_order": "none"}, "notes_on_the_results": {"notes": ["Another cut of this face gives 1.17 J/m²."]}, "run_times": {"this_property": ["The learned potential PET-OMat, first guess at the structure, which DFT may not use (8 atoms): 7 s on 4 vCPUs (Intel Xeon).", "The learned potential PET-OMat, screening and relaxations of candidate slabs, 3 runs (at most 112 atoms): from 37 s (1 face) to 2.1 min (9 faces) on 16 vCPUs, summing to 3.7 min.", "r²SCAN relaxation in a fixed cell, 6 runs (cell with vacuum): from 20 s (16 atoms, 50 k-points, 5 steps) to 4.2 min (64 atoms, 15 k-points, 6 steps) on 16 vCPUs (AMD EPYC), summing to 7.2 min.", "r²SCAN single point, 8 runs: from 28 s (16 atoms, 120 k-points, cell with vacuum) to 7.5 min (64 atoms, 28 k-points, cell with vacuum) on 16 vCPUs, summing to 14 min.", "r²SCAN single point, 3 runs (8 atoms): from 2.4 min (1,225 k-points) to 2.5 min (1,350 k-points) on 4 vCPUs (Intel Xeon), summing to 7.3 min.", "Together these used 7.0 vCPU-hours.", "These runs were for 6 cuts of its faces together."]}}